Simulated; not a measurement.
{"formula": "AgIn2Ga9", "space_group": "P4/mmm", "property": "Bader charges", "method": {"name": "r²SCAN, with Bader's analysis of the density", "program": "our DFT code", "known_error": "In our tests on over 100 crystals, our DFT code's and VASP's mean charges of an element differed by 0.01 e in the median, and by about 0.3 e at most, in perchlorates, where our DFT code's match a calculation with all the electrons."}, "notes": ["Sites are numbered by element in the order of the structure's list, and are given only where an element's atoms differ by 0.05 e or more.", "A Bader charge is not an oxidation state: in a salt it's usually smaller, and in an alloy it also counts how the atoms share the space.", "Our own script averages the atoms' charges, and gives any maximum of the density on a bond between two like atoms of a non-metal or metalloid to those atoms.", "Electrons between the atoms, as in an electride, count as an atom's unless the density has a maximum there."], "caution": "The crystal's structure or ground state is in some doubt; see the notes after the results.", "structure": {"cell": {"a": 3.925, "c": 15.332}, "sites": [["Ag", "1a", 0, 0, 0], ["In", "2g", 0, 0, 0.3479], ["Ga", "1c", 0.5, 0.5, 0], ["Ga", "2e", 0, 0.5, 0.5], ["Ga", "2h", 0.5, 0.5, 0.2709], ["Ga", "4i", 0, 0.5, 0.1424]], "relaxed_in": "r²SCAN", "starting_structure": "a calculated one from the Alexandria database"}, "values": {"mean_charges_e": {"Ag": -0.25, "In": 0.22, "Ga": -0.02}, "charges_of_unlike_sites_e": {"Ga1": 0.08, "Ga2": -0.07, "Ga3": -0.08, "Ga4": 0.01}, "mean_basin_volumes_Å3": {"Ag": 18.3, "In": 24.1, "Ga": 18.9}}, "ground_state": {"method": "r²SCAN", "program": "our DFT code", "energy_above_hull_meV_per_atom": 137, "magnetic_order": "none"}, "notes_on_the_results": {"notes": ["The remaining notes are on the crystal's structure and ground state.", "The crystal's relaxation moved far from the starting structure."]}, "run_times": {"this_property": ["Our DFT code, r²SCAN single point with Bader charges (12 atoms, 384 k-points): 25 s on 4 vCPUs (AMD EPYC)."]}}